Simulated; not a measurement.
{"formula": "ScAlO3", "space_group": "R-3", "property": "relaxed structure and formation energy", "method": {"name": "r²SCAN", "program": "dft", "known_error": "On oxides and halides in our tests, it missed measured formation enthalpies by 0.07 eV per atom and volumes by 1% on average. Its competing phases and elements may have used any of our builds. Put on one zero, their energies agreed within 0.13 meV per atom in nine of ten, but about one magnetic run in fifty ended in another state."}, "notes": ["A learned potential took the relaxation's first steps, and DFT finished it. No distortion of lower symmetry was looked for, except any that an order of spins or orbitals brings, so the crystal may be unstable against one.", "The hull is built from a list of measured and predicted phases of these elements, in the same method. Most of those were relaxed by a learned potential and then loosely by DFT, which in a few left the potential's cell as it was.", "In our tests the cohesive energies of 22 transition metals missed by 0.4 eV per atom on average, and a compound carries its elements' errors in proportion.", "The formation energy is relative to hcp Sc (ferromagnetic in r²SCAN, unlike the real metal; the moments lower that metal by about 40 meV per Sc atom), fcc Al and O₂ molecules.", "The gap in r²SCAN is typically 20 to 30% too narrow, by our tests."], "values": {"formation_energy_eV_per_atom": -3.514, "energy_above_hull_meV_per_atom": 70, "cohesive_energy_eV_per_atom": 6.74, "band_gap_eV": 5.04, "gap_is_direct": false, "least_direct_gap_eV": 5.12, "density_g_per_cm3": 3.97, "volume_Å3_per_atom": 10.03, "magnetic_order": "none", "dimensions_of_bonding": 3, "is_polar": false, "nearest_neighbours_Å": {"Al–O": 1.89, "Sc–O": 2.03}, "neighbours": {"Sc": "6 O (3 at 2.03 and 3 at 2.22 Å) [ScO₆ octahedron, angles 73 to 104°]", "Al": "6 O (3 at 1.89 and 3 at 1.97 Å) [AlO₆ octahedron, angles 81 to 100°]", "O": "2 Al at 1.89 and 1.97 Å and 2 Sc at 2.03 and 2.22 Å"}, "shortest_distances_of_other_pairs_Å": {"Sc–Al": 2.87, "Al–Al": 2.93, "Sc–Sc": 3.01}, "lowest_mixture_of_other_formulas": [{"formula": "Sc3AlO6", "space_group": "R-3", "share_of_atoms": 0.667, "formation_energy_eV_per_atom": -3.721, "structure_is_from": "Alexandria"}, {"formula": "Al2O3", "space_group": "R-3c", "share_of_atoms": 0.333, "formation_energy_eV_per_atom": -3.308, "structure_is_from": "the Materials Project"}], "energy_above_that_mixture_meV_per_atom": 70}, "measured": ["Measured on ScAlO3 (perovskite, Pnma): density 4.28 g/cm³.", "Measured on ScAlO3 (Pnma): volume 9.30 Å³/atom (diffraction).", "Measured on ScAlO3 (Pnma): volume 9.30 Å³/atom (293 K, diffraction).", "Measured on ScAlO3 (Pnma): volume 9.30 Å³/atom (283 K, diffraction)."], "structure": {"cell": {"a": 5.031, "c": 13.729}, "sites": [["Sc", "6c", 0, 0, 0.1382], ["Al", "6c", 0, 0, 0.347], ["O", "18f", 0.0189, 0.3776, 0.9221]], "relaxed_in": "r²SCAN", "before_relaxation": {"source": "a calculated one from the Open Quantum Materials Database", "space_group": "R-3", "cell": {"a": 5.038, "c": 13.741}, "sites": [["Sc", "6c", 0, 0, 0.1384], ["Al", "6c", 0, 0, 0.3474], ["O", "18f", 0.0189, 0.3768, 0.9221]]}}, "notes_on_the_results": {"notes": ["Through its 6 O, Sc shares a face with 1 Al, edges with 3 Sc, and corners with 9 Al. Through its 6 O, Al shares a face with 1 Sc, edges with 3 Al, and corners with 9 Sc.", "Another structure of this formula, a measured one (COD 1544886) in space group Pnma, lies 55 meV per atom below the crystal. That structure has a formation energy of −3.569 eV per atom and 9.3 Å³ per atom, and is listed with 20 atoms in its primitive cell. On its own mesh of k-points, that structure's gap is 5.2 eV in r²SCAN.", "No moments survive from a start with parallel spins.", "The band gap is indirect, from a point near k = (0.46, −0.12, 0.21) to a point near k = (0.46, −0.42, 0.71). The least direct gap lies at a point near k = (0.4, −0.39, 0.33). Here k is in the reciprocal axes of the conventional cell."]}, "run_times": {"relaxation_and_ground_state": ["The learned potential PET-MAD, first guess at the structure, which DFT may not use (10 atoms): 19 s on 4 vCPUs (AMD EPYC).", "r²SCAN single point, 2 runs (10 atoms): 7 s (98 k-points, spin-polarised) and 7 s (432 k-points) on 4 vCPUs (AMD EPYC).", "r²SCAN relaxation (10 atoms, 98 k-points, 6 steps): 8 s on 4 vCPUs (AMD EPYC).", "r²SCAN single point with band energies, 3 runs (10 atoms, 98 k-points): from 5 s (bands at 15 k-points) to 8 s (bands at 92 k-points) on 4 vCPUs (AMD EPYC), summing to 20 s.", "Together these used 4.1 vCPU-minutes."]}}